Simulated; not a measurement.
{"formula": "Ag2CoAlF7", "space_group": "P-1", "property": "shifts of the vibrations at Γ with pressure", "method": {"name": "harmonic modes at Γ, from force constants by displacements in r²SCAN+U, in cells with 2% less and more volume, with the shape and atoms relaxed, in the same magnetic order", "program": "The DFT code, with our own scripts for the modes and their slopes", "known_error": "We haven't tested a magnet's slopes against measurement, but in 14 insulators without moments, half of 62 measured slopes, all under 10 cm⁻¹ per GPa, were met within 0.4."}, "notes": ["A Grüneisen parameter is −d ln ν/d ln V, and a slope is that times the frequency over the bulk modulus, both at zero pressure and 0 K.", "Under 50 cm⁻¹ neither a Grüneisen parameter nor a slope counts as a value, since a small error in the forces can change them much.", "In our tests, two codes' Grüneisen parameters differed by up to 0.15 for lines above 170 cm⁻¹, and mostly by up to 0.4 for those from 90 to 150, and none under 90 was compared. For a line near 90 cm⁻¹ that pressure softens fast, they were −5.9 and −4.4.", "Polar modes are taken at their transverse frequencies.", "The cell's angles change too, so the axes' changes needn't add up to the volume's.", "Wavevectors q are in the reciprocal axes of the conventional cell.", "The remaining notes are on the crystal's structure and ground state.", "In our tests on five chlorides and bromides, the gap in r²SCAN with a U was up to 1.5 eV too narrow. We have tested no fluoride, whose gap may be several eV too narrow.", "r²SCAN+U can choose the wrong magnetic order, or give one to a crystal that really has none.", "With a U, an order of the d orbitals can distort a crystal far more than it really does."], "caution": "Some of these results are doubtful; see the notes after them.", "values": {"highest_mode_slope_cm-1_per_GPa": 7.6, "highest_mode_gruneisen_parameter": 0.96, "least_gruneisen_parameter_of_modes_from_50_cm-1": null, "modes": [{"frequency_cm-1": 7, "symmetry": "Au", "allowed_in": "infrared", "gruneisen_parameter": null, "slope_cm-1_per_GPa": null, "kinetic_energy_and_motion": "Ag 96%"}, {"frequency_cm-1": 17, "symmetry": "Au", "allowed_in": "infrared", "gruneisen_parameter": null, "slope_cm-1_per_GPa": null, "kinetic_energy_and_motion": "Ag 89%"}, {"frequency_cm-1": 43, "symmetry": "Ag", "allowed_in": "Raman", "gruneisen_parameter": null, "slope_cm-1_per_GPa": null, "kinetic_energy_and_motion": "F 100%; turns AlF₆ groups"}, {"frequency_cm-1": 44, "symmetry": "Au", "allowed_in": "infrared", "gruneisen_parameter": null, "slope_cm-1_per_GPa": null, "kinetic_energy_and_motion": "Ag 85%"}, {"frequency_cm-1": 50, "symmetry": "Au", "allowed_in": "infrared", "gruneisen_parameter": null, "slope_cm-1_per_GPa": null, "kinetic_energy_and_motion": "Ag 91%"}, {"frequency_cm-1": 52, "symmetry": "Au", "allowed_in": "infrared", "gruneisen_parameter": -2.4, "slope_cm-1_per_GPa": -1.6, "kinetic_energy_and_motion": "Ag 81%"}, {"frequency_cm-1": 57, "symmetry": "Au", "allowed_in": "infrared", "gruneisen_parameter": -2.8, "slope_cm-1_per_GPa": -2.1, "kinetic_energy_and_motion": "Ag 89%"}, {"frequency_cm-1": 61, "symmetry": "Au", "allowed_in": "infrared", "gruneisen_parameter": 2.6, "slope_cm-1_per_GPa": 2.0, "kinetic_energy_and_motion": "Ag 95%"}, {"frequency_cm-1": 72, "symmetry": "Au", "allowed_in": "infrared", "gruneisen_parameter": 1.1, "slope_cm-1_per_GPa": 1.0, "kinetic_energy_and_motion": "Ag 82%"}, {"frequency_cm-1": 74, "symmetry": "Au", "allowed_in": "infrared", "gruneisen_parameter": 1.8, "slope_cm-1_per_GPa": 1.7, "kinetic_energy_and_motion": "Ag 75%, F 18%"}, {"frequency_cm-1": 88, "symmetry": "Au", "allowed_in": "infrared", "gruneisen_parameter": 3.3, "slope_cm-1_per_GPa": 3.7, "kinetic_energy_and_motion": "Ag 54%, F 24%, Co 17%"}, {"frequency_cm-1": 92, "symmetry": "Ag", "allowed_in": "Raman", "gruneisen_parameter": null, "slope_cm-1_per_GPa": null, "kinetic_energy_and_motion": "F 100%; turns AlF₆ groups"}, {"frequency_cm-1": 99, "symmetry": "Au", "allowed_in": "infrared", "gruneisen_parameter": 1.6, "slope_cm-1_per_GPa": 2.0, "kinetic_energy_and_motion": "Ag 44%, Co 35%, F 19%"}, {"frequency_cm-1": 112, "symmetry": "Au", "allowed_in": "infrared", "gruneisen_parameter": 1.9, "slope_cm-1_per_GPa": 2.8, "kinetic_energy_and_motion": "Ag 46%, F 30%, Co 21%"}, {"frequency_cm-1": 121, "symmetry": "Ag", "allowed_in": "Raman", "gruneisen_parameter": -0.8, "slope_cm-1_per_GPa": -1.2, "kinetic_energy_and_motion": "F 100%; turns AlF₆ groups"}, {"frequency_cm-1": 129, "symmetry": "Ag", "allowed_in": "Raman", "gruneisen_parameter": 1.3, "slope_cm-1_per_GPa": 2.1, "kinetic_energy_and_motion": "F 100%; turns AlF₆ groups"}, {"frequency_cm-1": 134, "symmetry": "Au", "allowed_in": "infrared", "gruneisen_parameter": 0.8, "slope_cm-1_per_GPa": 1.3, "kinetic_energy_and_motion": "F 57%, Co 21%, Ag 15%"}, {"frequency_cm-1": 137, "symmetry": "Ag", "allowed_in": "Raman", "gruneisen_parameter": 2.3, "slope_cm-1_per_GPa": 4.0, "kinetic_energy_and_motion": "F 100%; turns AlF₆ groups"}, {"frequency_cm-1": 140, "symmetry": "Au", "allowed_in": "infrared", "gruneisen_parameter": 1.2, "slope_cm-1_per_GPa": 2.1, "kinetic_energy_and_motion": "F 59%, Ag 16%; shifts AlF₆ groups"}, {"frequency_cm-1": 147, "symmetry": "Ag", "allowed_in": "Raman", "gruneisen_parameter": 2.1, "slope_cm-1_per_GPa": 4.0, "kinetic_energy_and_motion": "F 100%"}, {"frequency_cm-1": 149, "symmetry": "Au", "allowed_in": "infrared", "gruneisen_parameter": 2.3, "slope_cm-1_per_GPa": 4.3, "kinetic_energy_and_motion": "F 50%, Ag 23%, Co 22%"}, {"frequency_cm-1": 155, "symmetry": "Au", "allowed_in": "infrared", "gruneisen_parameter": 2.5, "slope_cm-1_per_GPa": 4.9, "kinetic_energy_and_motion": "F 51%, Ag 24%, Co 18%"}, {"frequency_cm-1": 166, "symmetry": "Au", "allowed_in": "infrared", "gruneisen_parameter": 0.2, "slope_cm-1_per_GPa": 0.5, "kinetic_energy_and_motion": "F 48%, Co 42%"}, {"frequency_cm-1": 167, "symmetry": "Ag", "allowed_in": "Raman", "gruneisen_parameter": 1.7, "slope_cm-1_per_GPa": 3.7, "kinetic_energy_and_motion": "F 100%; turns AlF₆ groups"}, {"frequency_cm-1": 177, "symmetry": "Au", "allowed_in": "infrared", "gruneisen_parameter": 0.71, "slope_cm-1_per_GPa": 1.6, "kinetic_energy_and_motion": "F 53%, Co 39%"}, {"frequency_cm-1": 181, "symmetry": "Au", "allowed_in": "infrared", "gruneisen_parameter": 0.84, "slope_cm-1_per_GPa": 1.9, "kinetic_energy_and_motion": "F 62%, Co 32%"}, {"frequency_cm-1": 191, "symmetry": "Au", "allowed_in": "infrared", "gruneisen_parameter": 0.75, "slope_cm-1_per_GPa": 1.8, "kinetic_energy_and_motion": "F 67%, Co 27%"}, {"frequency_cm-1": 208, "symmetry": "Au", "allowed_in": "infrared", "gruneisen_parameter": 0.41, "slope_cm-1_per_GPa": 1.1, "kinetic_energy_and_motion": "F 96%; bends AlF₆ groups"}, {"frequency_cm-1": 219, "symmetry": "Ag", "allowed_in": "Raman", "gruneisen_parameter": 0.81, "slope_cm-1_per_GPa": 2.3, "kinetic_energy_and_motion": "F 100%"}, {"frequency_cm-1": 222, "symmetry": "Au", "allowed_in": "infrared", "gruneisen_parameter": 0.12, "slope_cm-1_per_GPa": 0.3, "kinetic_energy_and_motion": "F 81%, Co 17%; bends AlF₆ groups"}, {"frequency_cm-1": 234, "symmetry": "Au", "allowed_in": "infrared", "gruneisen_parameter": 1.71, "slope_cm-1_per_GPa": 5.1, "kinetic_energy_and_motion": "F 80%; bends AlF₆ groups"}, {"frequency_cm-1": 236, "symmetry": "Au", "allowed_in": "infrared", "gruneisen_parameter": 0.42, "slope_cm-1_per_GPa": 1.3, "kinetic_energy_and_motion": "F 79%, Co 17%; bends AlF₆ groups"}, {"frequency_cm-1": 258, "symmetry": "Au", "allowed_in": "infrared", "gruneisen_parameter": 2.14, "slope_cm-1_per_GPa": 7.1, "kinetic_energy_and_motion": "F 81%; bends AlF₆ groups"}, {"frequency_cm-1": 262, "symmetry": "Au", "allowed_in": "infrared", "gruneisen_parameter": 2.34, "slope_cm-1_per_GPa": 7.8, "kinetic_energy_and_motion": "F 85%; bends AlF₆ groups"}, {"frequency_cm-1": 281, "symmetry": "Ag", "allowed_in": "Raman", "gruneisen_parameter": 0.72, "slope_cm-1_per_GPa": 2.6, "kinetic_energy_and_motion": "F 100%; bends AlF₆ groups"}, {"frequency_cm-1": 281, "symmetry": "Ag", "allowed_in": "Raman", "gruneisen_parameter": 0.66, "slope_cm-1_per_GPa": 2.4, "kinetic_energy_and_motion": "F 100%; bends AlF₆ groups"}, {"frequency_cm-1": 290, "symmetry": "Au", "allowed_in": "infrared", "gruneisen_parameter": 2.04, "slope_cm-1_per_GPa": 7.6, "kinetic_energy_and_motion": "F 67%, Co 29%"}, {"frequency_cm-1": 297, "symmetry": "Au", "allowed_in": "infrared", "gruneisen_parameter": 2.02, "slope_cm-1_per_GPa": 7.7, "kinetic_energy_and_motion": "F 68%, Co 26%; stretches Co–F"}, {"frequency_cm-1": 323, "symmetry": "Ag", "allowed_in": "Raman", "gruneisen_parameter": 0.98, "slope_cm-1_per_GPa": 4.1, "kinetic_energy_and_motion": "F 100%; bends AlF₆ groups"}, {"frequency_cm-1": 329, "symmetry": "Ag", "allowed_in": "Raman", "gruneisen_parameter": 0.8, "slope_cm-1_per_GPa": 3.4, "kinetic_energy_and_motion": "F 100%; bends AlF₆ groups"}, {"frequency_cm-1": 334, "symmetry": "Au", "allowed_in": "infrared", "gruneisen_parameter": 0.71, "slope_cm-1_per_GPa": 3.0, "kinetic_energy_and_motion": "Co 54%, F 40%; stretches Co–F"}, {"frequency_cm-1": 338, "symmetry": "Ag", "allowed_in": "Raman", "gruneisen_parameter": 1.21, "slope_cm-1_per_GPa": 5.2, "kinetic_energy_and_motion": "F 100%; bends AlF₆ groups"}, {"frequency_cm-1": 341, "symmetry": "Ag", "allowed_in": "Raman", "gruneisen_parameter": 1.22, "slope_cm-1_per_GPa": 5.3, "kinetic_energy_and_motion": "F 100%; bends AlF₆ groups"}, {"frequency_cm-1": 359, "symmetry": "Ag", "allowed_in": "Raman", "gruneisen_parameter": 0.87, "slope_cm-1_per_GPa": 4.0, "kinetic_energy_and_motion": "F 100%; stretches Co–F"}, {"frequency_cm-1": 366, "symmetry": "Au", "allowed_in": "infrared", "gruneisen_parameter": 0.64, "slope_cm-1_per_GPa": 3.0, "kinetic_energy_and_motion": "F 67%, Al 24%; bends AlF₆ groups"}, {"frequency_cm-1": 370, "symmetry": "Au", "allowed_in": "infrared", "gruneisen_parameter": 0.67, "slope_cm-1_per_GPa": 3.1, "kinetic_energy_and_motion": "F 73%, Al 22%; bends AlF₆ groups"}, {"frequency_cm-1": 394, "symmetry": "Ag", "allowed_in": "Raman", "gruneisen_parameter": 1.81, "slope_cm-1_per_GPa": 9.1, "kinetic_energy_and_motion": "F 100%; stretches Al–F antisymmetrically"}, {"frequency_cm-1": 407, "symmetry": "Au", "allowed_in": "infrared", "gruneisen_parameter": 0.84, "slope_cm-1_per_GPa": 4.4, "kinetic_energy_and_motion": "F 51%, Al 34%; bends AlF₆ groups"}, {"frequency_cm-1": 420, "symmetry": "Au", "allowed_in": "infrared", "gruneisen_parameter": 0.77, "slope_cm-1_per_GPa": 4.1, "kinetic_energy_and_motion": "F 64%, Al 20%, Co 15%; bends AlF₆ groups"}, {"frequency_cm-1": 422, "symmetry": "Ag", "allowed_in": "Raman", "gruneisen_parameter": 1.4, "slope_cm-1_per_GPa": 7.6, "kinetic_energy_and_motion": "F 100%; stretches Al–F antisymmetrically"}, {"frequency_cm-1": 426, "symmetry": "Au", "allowed_in": "infrared", "gruneisen_parameter": 0.66, "slope_cm-1_per_GPa": 3.6, "kinetic_energy_and_motion": "F 73%, Co 18%; stretches Co–F"}, {"frequency_cm-1": 430, "symmetry": "Ag", "allowed_in": "Raman", "gruneisen_parameter": 1.35, "slope_cm-1_per_GPa": 7.4, "kinetic_energy_and_motion": "F 100%; stretches Al–F antisymmetrically"}, {"frequency_cm-1": 453, "symmetry": "Au", "allowed_in": "infrared", "gruneisen_parameter": 0.73, "slope_cm-1_per_GPa": 4.2, "kinetic_energy_and_motion": "F 49%, Al 35%; bends AlF₆ groups"}, {"frequency_cm-1": 456, "symmetry": "Au", "allowed_in": "infrared", "gruneisen_parameter": 0.66, "slope_cm-1_per_GPa": 3.9, "kinetic_energy_and_motion": "F 54%, Al 33%; bends AlF₆ groups"}, {"frequency_cm-1": 530, "symmetry": "Ag", "allowed_in": "Raman", "gruneisen_parameter": 0.83, "slope_cm-1_per_GPa": 5.6, "kinetic_energy_and_motion": "F 100%; stretches Al–F antisymmetrically"}, {"frequency_cm-1": 538, "symmetry": "Au", "allowed_in": "infrared", "gruneisen_parameter": 1.66, "slope_cm-1_per_GPa": 11.4, "kinetic_energy_and_motion": "Al 55%, F 45%; stretches Al–F antisymmetrically"}, {"frequency_cm-1": 538, "symmetry": "Au", "allowed_in": "infrared", "gruneisen_parameter": 1.66, "slope_cm-1_per_GPa": 11.4, "kinetic_energy_and_motion": "Al 58%, F 42%; stretches Al–F antisymmetrically"}, {"frequency_cm-1": 577, "symmetry": "Ag", "allowed_in": "Raman", "gruneisen_parameter": 0.86, "slope_cm-1_per_GPa": 6.3, "kinetic_energy_and_motion": "F 100%; stretches Al–F symmetrically"}, {"frequency_cm-1": 599, "symmetry": "Ag", "allowed_in": "Raman", "gruneisen_parameter": 0.81, "slope_cm-1_per_GPa": 6.2, "kinetic_energy_and_motion": "F 100%; stretches Al–F symmetrically"}, {"frequency_cm-1": 600, "symmetry": "Au", "allowed_in": "infrared", "gruneisen_parameter": 0.94, "slope_cm-1_per_GPa": 7.2, "kinetic_energy_and_motion": "F 50%, Al 50%; stretches Al–F antisymmetrically"}, {"frequency_cm-1": 605, "symmetry": "Au", "allowed_in": "infrared", "gruneisen_parameter": 0.95, "slope_cm-1_per_GPa": 7.4, "kinetic_energy_and_motion": "Al 51%, F 49%; stretches Al–F antisymmetrically"}, {"frequency_cm-1": 614, "symmetry": "Au", "allowed_in": "infrared", "gruneisen_parameter": 0.94, "slope_cm-1_per_GPa": 7.3, "kinetic_energy_and_motion": "F 53%, Al 47%; stretches Al–F antisymmetrically"}, {"frequency_cm-1": 618, "symmetry": "Au", "allowed_in": "infrared", "gruneisen_parameter": 0.96, "slope_cm-1_per_GPa": 7.6, "kinetic_energy_and_motion": "F 55%, Al 45%; stretches Al–F antisymmetrically"}], "bulk_modulus_GPa": 78, "percent_change_of_axes_for_1_percent_of_volume": {"a": 0.31, "b": 0.39, "c": 0.25}}, "structure": {"cell": {"a": 7.215, "b": 7.265, "c": 7.282, "alpha": 88.22, "beta": 60.38, "gamma": 60.71}, "sites": [["Ag", "1a", 0, 0, 0], ["Ag", "1b", 0, 0, 0.5], ["Ag", "1c", 0, 0.5, 0], ["Ag", "1d", 0.5, 0, 0], ["Co", "1g", 0, 0.5, 0.5], ["Co", "1h", 0.5, 0.5, 0.5], ["Al", "1e", 0.5, 0.5, 0], ["Al", "1f", 0.5, 0, 0.5], ["F", "2i", 0.1294, 0.6218, 0.6202], ["F", "2i", 0.2336, 0.1835, 0.4813], ["F", "2i", 0.2659, 0.7945, 0.1255], ["F", "2i", 0.2725, 0.435, 0.1811], ["F", "2i", 0.3115, 0.1271, 0.7952], ["F", "2i", 0.3852, 0.8205, 0.5623], ["F", "2i", 0.3984, 0.5127, 0.8163]], "relaxed_in": "r²SCAN+U (U = 2.3 eV on Co)", "starting_structure": "a calculated one from the Materials Cloud three-dimensional crystals database, as copied in the data set Massive Atomic Diversity"}, "ground_state": {"method": "r²SCAN+U", "program": "dft", "energy_above_hull_meV_per_atom": 6, "magnetic_order": "ferrimagnetic"}, "notes_on_the_results": {"notes": ["The lines at 7, 43 and 92 cm⁻¹ move too unevenly on the two sides to have a single slope. Squeezing and stretching give Grüneisen parameters of 126.98 and 73.22 at 7 cm⁻¹; 23.67 and 5.40 at 43 cm⁻¹; 5.18 and 1.80 at 92 cm⁻¹. Any other figure for such a line is the mean of the two sides', and counts as no value.", "The lowest frequency is too near zero to tell whether the crystal would distort, since for such a vibration a real one under 20 cm⁻¹ can't be told from an imaginary one.", "Its harmonic spectrum, by frozen waves, has a mode of 19i cm⁻¹ at q = (1/2, 1/2, 1/2), so the crystal may distort at 0 K, and all of this is for the undistorted structure.", "The remaining notes are on the crystal's structure and ground state.", "The crystal's structure is within 0.1 Å of space group C2/c.", "The crystal's relaxation began in space group Imma with 22 atoms in the primitive cell, and didn't keep that symmetry.", "Its opposed Co moments are equal, as in an antiferromagnet, and it counts as ferrimagnetic only because no symmetry relates their sites."]}, "run_times": {"this_property": ["r²SCAN+U relaxation in a fixed cell, 11 runs (22 atoms, 5×5×5 k-mesh, spin-polarised): from 59 s (3 steps) to 2.4 min (5 steps) on 16 vCPUs (AMD EPYC), summing to 18 min.", "r²SCAN+U finite-difference Γ-point phonons with their ground state, 3 runs (22 atoms, 4×4×4 k-mesh, spin-polarised): 17 to 34 min each on 16 vCPUs (AMD EPYC), summing to 83 min.", "Together these used 27 vCPU-hours."]}}